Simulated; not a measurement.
{"series": "Ions by the loss of C2H5 from alkanes, in the gas", "what_changes": "the carbon skeleton", "about": "These values are gathered from the members' own records, and the series may have further members that aren't given here. A pair of members is compared in the methods that have both. The methods disagree on it if two put it in opposite orders, each by more than any stated margin, and it's otherwise too close to tell if one is within that margin. Signs are counted likewise. A percentage is null where the mean size is within the margin. Agreement between methods doesn't show that they're right.", "quantities": [{"quantity": "the threshold at 0 K of dissociative ionisation, in eV", "methods_and_checks": ["A threshold is the least energy that an electron has to bring for the parts at rest, with no barrier or resonance calculated, and a negative one means that the step gives out energy. Single points in PySCF, in a triple-zeta basis with diffuse functions (quadruple zeta for CCSD(T)), on ωB97X-D3(BJ) structures, with a shared spin–orbit shift and, unless the value is vertical, zero-point energy. A member may never have been made. Each ion has the lowest form that any start reached. Other isomers weren't searched for, and may lie lower. The check that follows covers only the members that are marked as within it. On 16 measured thresholds of dissociative ionisation (of halomethanes, three hydrides and three carbonyls), ωB97M-V is off by a mean of 0.25 eV (2.1%), which passes the limit of 3% that was set beforehand, as do its trends."], "members": [{"member": "e⁻ + n-C4H10 → C2H5⁺ + C2H5 + 2 e⁻", "note": "It's within the check.", "ωB97M-V": 11.68, "PBE0-D3(BJ)": 11.72, "r²SCAN-D4": 11.57, "B2GP-PLYP-D3(BJ)": 11.67, "CCSD(T)": 11.79}, {"member": "e⁻ + n-C5H12 → nPr⁺ (rearranged) + C2H5 + 2 e⁻", "note": "nPr⁺ has 1 stretched or broken C–H bond (1.97 Å) and 1 new C–H contact at a bonding distance (1.12 Å). So this value isn't comparable with an intact ion's.", "ωB97M-V": 10.79, "PBE0-D3(BJ)": 10.77, "r²SCAN-D4": 10.55, "B2GP-PLYP-D3(BJ)": 10.79, "CCSD(T)": 11.01}, {"member": "e⁻ + n-C6H14 → nBu⁺ (rearranged) + C2H5 + 2 e⁻", "note": "nBu⁺ has 1 stretched or broken C–H bond (2.02 Å) and 1 new C–H contact at a bonding distance (1.11 Å). So this value isn't comparable with an intact ion's.", "ωB97M-V": 10.67, "PBE0-D3(BJ)": 10.62, "r²SCAN-D4": 10.41, "B2GP-PLYP-D3(BJ)": 10.66, "CCSD(T)": 10.87}], "agreement": {"margin": 0.05, "all methods": {"on_each_member's_sign": {"agree": 3, "disagree": 0}, "on_each_pair's_order": {"agree": 3, "disagree": 0}}, "PBE0-D3(BJ) against ωB97M-V": {"on_each_member's_sign": {"agree": 3, "disagree": 0}, "on_each_pair's_order": {"agree": 3, "disagree": 0}, "mean_difference": -0.01, "mean_absolute_difference_as_percent_of_the_mean_size": 0.3, "mean_absolute_difference_in_changes_between_members_as_percent_of_their_mean_size": 8.9}, "r²SCAN-D4 against ωB97M-V": {"on_each_member's_sign": {"agree": 3, "disagree": 0}, "on_each_pair's_order": {"agree": 3, "disagree": 0}, "mean_difference": -0.203, "mean_absolute_difference_as_percent_of_the_mean_size": 1.8, "mean_absolute_difference_in_changes_between_members_as_percent_of_their_mean_size": 14.9}, "B2GP-PLYP-D3(BJ) against ωB97M-V": {"on_each_member's_sign": {"agree": 3, "disagree": 0}, "on_each_pair's_order": {"agree": 3, "disagree": 0}, "mean_difference": -0.00667, "mean_absolute_difference_as_percent_of_the_mean_size": 0.1, "mean_absolute_difference_in_changes_between_members_as_percent_of_their_mean_size": 1.0}, "CCSD(T) against ωB97M-V": {"on_each_member's_sign": {"agree": 3, "disagree": 0}, "on_each_pair's_order": {"agree": 3, "disagree": 0}, "mean_difference": 0.177, "mean_absolute_difference_as_percent_of_the_mean_size": 1.6, "mean_absolute_difference_in_changes_between_members_as_percent_of_their_mean_size": 10.9}}}, {"quantity": "the threshold at 0 K of dissociative attachment, with the electron on what remains, in eV", "methods_and_checks": ["A threshold is the least energy that an electron has to bring for the parts at rest, with no barrier or resonance calculated, and a negative one means that the step gives out energy. Single points in PySCF, in a triple-zeta basis with diffuse functions (quadruple zeta for CCSD(T)), on ωB97X-D3(BJ) structures, with a shared spin–orbit shift and, unless the value is vertical, zero-point energy. A member may never have been made. Each ion has the lowest form that any start reached. Other isomers weren't searched for, and may lie lower. Thresholds of attachment aren't checked against measurements."], "members": [{"member": "e⁻ + n-C4H10 → C2H5⁻ + C2H5", "ωB97M-V": 3.93, "PBE0-D3(BJ)": 3.94, "r²SCAN-D4": 3.72, "B2GP-PLYP-D3(BJ)": 3.92, "CCSD(T)": 3.93}, {"member": "e⁻ + n-C5H12 → nPr⁻ + C2H5", "ωB97M-V": 3.78, "PBE0-D3(BJ)": 3.75, "r²SCAN-D4": 3.51, "B2GP-PLYP-D3(BJ)": 3.74, "CCSD(T)": 3.75}, {"member": "e⁻ + n-C6H14 → nBu⁻ + C2H5", "ωB97M-V": 3.75, "PBE0-D3(BJ)": 3.74, "r²SCAN-D4": 3.5, "B2GP-PLYP-D3(BJ)": 3.73, "CCSD(T)": 3.73}], "agreement": {"margin": 0.05, "all methods": {"on_each_member's_sign": {"agree": 3, "disagree": 0}, "on_each_pair's_order": {"agree": 2, "disagree": 0, "too_close_to_tell": 1}}, "PBE0-D3(BJ) against ωB97M-V": {"on_each_member's_sign": {"agree": 3, "disagree": 0}, "on_each_pair's_order": {"agree": 2, "disagree": 0, "too_close_to_tell": 1}, "mean_difference": -0.01, "mean_absolute_difference_as_percent_of_the_mean_size": 0.4, "mean_absolute_difference_in_changes_between_members_as_percent_of_their_mean_size": 22.2}, "r²SCAN-D4 against ωB97M-V": {"on_each_member's_sign": {"agree": 3, "disagree": 0}, "on_each_pair's_order": {"agree": 2, "disagree": 0, "too_close_to_tell": 1}, "mean_difference": -0.243, "mean_absolute_difference_as_percent_of_the_mean_size": 6.4, "mean_absolute_difference_in_changes_between_members_as_percent_of_their_mean_size": 33.3}, "B2GP-PLYP-D3(BJ) against ωB97M-V": {"on_each_member's_sign": {"agree": 3, "disagree": 0}, "on_each_pair's_order": {"agree": 2, "disagree": 0, "too_close_to_tell": 1}, "mean_difference": -0.0233, "mean_absolute_difference_as_percent_of_the_mean_size": 0.6, "mean_absolute_difference_in_changes_between_members_as_percent_of_their_mean_size": 16.7}, "CCSD(T) against ωB97M-V": {"on_each_member's_sign": {"agree": 3, "disagree": 0}, "on_each_pair's_order": {"agree": 2, "disagree": 0, "too_close_to_tell": 1}, "mean_difference": -0.0167, "mean_absolute_difference_as_percent_of_the_mean_size": 0.4, "mean_absolute_difference_in_changes_between_members_as_percent_of_their_mean_size": 16.7}}}, {"quantity": "the threshold at 0 K of dissociative attachment, with the electron on what is lost, in eV", "methods_and_checks": ["A threshold is the least energy that an electron has to bring for the parts at rest, with no barrier or resonance calculated, and a negative one means that the step gives out energy. Single points in PySCF, in a triple-zeta basis with diffuse functions (quadruple zeta for CCSD(T)), on ωB97X-D3(BJ) structures, with a shared spin–orbit shift and, unless the value is vertical, zero-point energy. A member may never have been made. Each ion has the lowest form that any start reached. Other isomers weren't searched for, and may lie lower. Thresholds of attachment aren't checked against measurements."], "members": [{"member": "e⁻ + n-C5H12 → nPr + C2H5⁻", "ωB97M-V": 3.95, "PBE0-D3(BJ)": 3.96, "r²SCAN-D4": 3.74, "B2GP-PLYP-D3(BJ)": 3.94, "CCSD(T)": 3.95}, {"member": "e⁻ + n-C6H14 → nBu + C2H5⁻", "ωB97M-V": 3.97, "PBE0-D3(BJ)": 3.97, "r²SCAN-D4": 3.75, "B2GP-PLYP-D3(BJ)": 3.96, "CCSD(T)": 3.96}], "agreement": {"margin": 0.05, "all methods": {"on_each_member's_sign": {"agree": 2, "disagree": 0}, "on_each_pair's_order": {"agree": 0, "disagree": 0, "too_close_to_tell": 1}}, "PBE0-D3(BJ) against ωB97M-V": {"on_each_member's_sign": {"agree": 2, "disagree": 0}, "on_each_pair's_order": {"agree": 0, "disagree": 0, "too_close_to_tell": 1}, "mean_difference": 0.005, "mean_absolute_difference_as_percent_of_the_mean_size": 0.1, "mean_absolute_difference_in_changes_between_members_as_percent_of_their_mean_size": null}, "r²SCAN-D4 against ωB97M-V": {"on_each_member's_sign": {"agree": 2, "disagree": 0}, "on_each_pair's_order": {"agree": 0, "disagree": 0, "too_close_to_tell": 1}, "mean_difference": -0.215, "mean_absolute_difference_as_percent_of_the_mean_size": 5.4, "mean_absolute_difference_in_changes_between_members_as_percent_of_their_mean_size": null}, "B2GP-PLYP-D3(BJ) against ωB97M-V": {"on_each_member's_sign": {"agree": 2, "disagree": 0}, "on_each_pair's_order": {"agree": 0, "disagree": 0, "too_close_to_tell": 1}, "mean_difference": -0.01, "mean_absolute_difference_as_percent_of_the_mean_size": 0.3, "mean_absolute_difference_in_changes_between_members_as_percent_of_their_mean_size": null}, "CCSD(T) against ωB97M-V": {"on_each_member's_sign": {"agree": 2, "disagree": 0}, "on_each_pair's_order": {"agree": 0, "disagree": 0, "too_close_to_tell": 1}, "mean_difference": -0.005, "mean_absolute_difference_as_percent_of_the_mean_size": 0.1, "mean_absolute_difference_in_changes_between_members_as_percent_of_their_mean_size": null}}}]}